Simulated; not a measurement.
{"material": "amorphous LaAlO₃", "defect": "B in place of Al", "method": "These results are calculated by density functional theory, in the hybrid HSE06 unless a key names another functional. The film is modelled by 6 periodic cells, with no surface, which were chosen from 8 for a low energy and a wide gap. First the learned potential PET-MAD-S 1.6 quenched them from the melt at about 60 K/ps, with springs to keep hot anions from pairing. r²SCAN then aged each by keeping whichever of over 100 local disturbances lowered it, and r²SCAN+rVV10 relaxed it to zero stress. Plain r²SCAN then relaxed its atoms once more. Each site is a random Al atom of a cell. The film only relaxes about the defect, and isn't melted or annealed with it, so an impurity that was there during growth may be bonded otherwise. Our plane-wave PAW DFT code relaxed each charge at fixed volume and spin, first in r²SCAN (500 eV) from distorted starts and from the neighbouring charges' structures, and then in HSE06 (450 eV) from the best of those, at the k-point (¼, ¼, ¼), with Γ too for the band edges. Spin–orbit coupling and zero-point motion are left out. Charged cells have Kumagai and Oba's correction, and vertical levels that of Gake et al., both in our own code, with the film's dielectric constants from perturbation theory in r²SCAN, at Γ in one to three of its cells.", "known_error": "In our tests, mostly on vacancies, H and main-group guests in oxides and nitrides, a site's thermodynamic level in HSE06 moved by 0.05 eV in VASP at the same structures (root mean square), by 0.2 in a cell four times as large, and by 0.2 with 60% more starts, which moved a mean of six sites by 0.1. Most hardly moved, and a few by 1 eV or more. Those starts moved HSE06's vertical levels by 0.4 eV, and formation energies in both HSE06 and r²SCAN by 0.2, apart from two sites in Si₃N₄. Where we compared them, HSE06's gaps of such cells lay from about 1.5 eV under measured ones (SiO₂ and AlN) to about 1 over (Nb₂O₅), so whether a level near an edge is in a real film's gap isn't settled.", "check_against_measurements": "In HSE06, eleven vertical levels in amorphous oxides were 0.9 eV from measured absorption, photoemission and detrapping energies (root mean square), which misses our bar of 0.6, though an absorption also has the attraction that these leave out. The error in a change was 1.2 eV, against 2.1 for predicting none. HSE06's thermodynamic levels in two silicate glasses failed against redox potentials in melts: under 80% of pairs were in order, and changes were worse than predicting none. A melt compensates each charge and these cells don't, and the errors follow the defect's charge, by about 1 eV for each unit.", "definitions": "A level is the Fermi level at which two relaxed charges are equal in energy, whatever barrier lies between them. A vertical level keeps the atoms of its first charge, and has no attraction between electron and hole. Each method's edges are its own highest filled and lowest empty levels of the same cell with nothing added. They can be tail states, and they and the film's own traps can lie on the miscoordinated atoms that a fast quench leaves. U is the level at which a charge gains an electron less that at which it loses one. It is given only at sites where every carrier is on or beside the defect, and the spin on the B changes in both steps with no bond between anions made or broken, so its mean needn't be the difference of the mean levels. A carrier counts as spread if under about half of it lies in a sphere of 15 atoms' volume. So small a cell can't hold a shallow, hydrogen-like state. A state with no unpaired electron is spin-restricted. Each method has its own state of each charge, which is the lowest that it found, except that one with a spread carrier has to be 0.7 eV lower to count, and one with a carrier trapped elsewhere 0.5 eV. Charges that weren't tried can be lower, as the film itself can trap further carriers. A bond is any contact within 0.45 Å of the covalent radii's sum that no third atom bridges at over 80°. Formation energies have the Fermi level at the method's own valence edge, and exchange atoms with α-rhombohedral B and fcc Al. They leave out what the glass itself gained, where undoing the defect shows a gain. If the B held all the change, its formal valence would be the charge plus 3. An atom's spin or share is that in its Voronoi cell.", "charges_tried": ["+1", "0", "−1"], "site": "3 of 6", "place_angstrom": [1.83, 5.72, 2.81], "bonds_of_the_Al_that_was_there_in_r2scan": "O at 1.74, O at 1.76, O at 1.78, O at 1.82 Å", "the_host_cells_atoms_by_number_of_bonds_in_r2scan": {"Al": {"4": 19, "5": 2}, "La": {"6": 5, "7": 14, "8": 1, "9": 1}, "O": {"3": 23, "4": 38, "5": 2}}, "structure_before_relaxing_made_from_the_r2scan_host": {"lattice_angstrom": [[11.332, 0.289, -0.009], [0.288, 11.696, -0.043], [-0.014, -0.048, 11.391]], "positions_angstrom": {"Al1": [4.22, 6.89, 7.41], "Al2": [6.36, 9.76, 7.39], "Al3": [9.14, 10.61, 2.64], "Al4": [6.61, 5.69, 11.42], "Al5": [6.02, 2.15, 4.17], "Al6": [5.39, 3.03, 1.18], "Al7": [9.27, 9.07, 5.25], "Al8": [6.73, 0.78, 8.24], "Al9": [10.69, 9.24, 0.41], "Al10": [2.46, 10.74, 2.76], "Al11": [7.41, 11.11, 5.25], "Al12": [1.83, 2.21, 9.28], "Al13": [9.64, 5.77, 4.71], "Al14": [2.27, 3.76, 0.57], "Al15": [2.52, 9.67, 0.08], "Al16": [8.37, 2.14, 6.21], "Al17": [7.69, 10.4, 10.29], "Al18": [0.33, 8.42, 3.4], "Al19": [10.42, 1.6, 8.35], "Al20": [4.08, 7.48, 1.73], "La21": [7.16, 7.53, 2.71], "La22": [0.74, 7.24, 6.71], "La23": [10.28, 5.28, 1.05], "La24": [4.07, 8.84, 4.82], "La25": [1.41, 10.44, 8.62], "La26": [11.18, 1.09, 0.65], "La27": [5.16, 8.24, 10.09], "La28": [1.58, 6.44, 10.12], "La29": [5.7, 11.02, 2.06], "La30": [7.32, 6.85, 6.57], "La31": [8.86, 7.44, 9.9], "La32": [4.57, 4.0, 8.62], "La33": [3.71, 0.55, 6.22], "La34": [1.33, 3.65, 6.16], "La35": [4.19, 0.34, 10.24], "La36": [10.05, 4.83, 7.87], "La37": [11.36, 0.13, 5.2], "La38": [4.44, 5.01, 4.81], "La39": [2.5, 2.06, 3.14], "La40": [8.19, 2.7, 10.36], "La41": [8.75, 2.63, 3.09], "O42": [0.9, 5.41, 8.15], "O43": [11.14, 5.66, 5.6], "O44": [5.4, 5.62, 7.05], "O45": [6.68, 6.4, 9.81], "O46": [0.99, 8.23, 8.74], "O47": [1.59, 5.32, 1.06], "O48": [2.4, 3.65, 10.2], "O49": [7.17, 2.9, 5.22], "O50": [5.68, 11.31, 8.11], "O51": [2.44, 10.52, 6.48], "O52": [1.12, 2.66, 1.25], "O53": [5.78, 10.42, 5.69], "O54": [2.11, 4.34, 3.9], "O55": [7.66, 9.73, 2.36], "O56": [4.38, 2.38, 4.61], "O57": [1.89, 9.23, 3.41], "O58": [7.91, 9.44, 6.34], "O59": [3.21, 10.84, 1.17], "O60": [9.77, 1.91, 5.15], "O61": [5.22, 8.37, 7.45], "O62": [3.37, 9.92, 9.95], "O63": [4.96, 8.77, 2.56], "O64": [3.75, 3.53, 1.46], "O65": [8.91, 7.47, 4.58], "O66": [0.89, 0.22, 2.89], "O67": [9.0, 2.55, 7.82], "O68": [10.5, 9.46, 2.22], "O69": [1.67, 1.52, 5.32], "O70": [3.71, 6.55, 9.04], "O71": [6.22, 3.98, 11.37], "O72": [3.38, 6.54, 3.02], "O73": [3.4, 4.09, 6.66], "O74": [10.83, 7.5, 11.33], "O75": [9.23, 0.47, 2.06], "O76": [9.17, 9.74, -0.37], "O77": [10.13, 1.41, 10.04], "O78": [1.7, 0.75, 10.23], "O79": [11.07, 11.86, 7.42], "O80": [11.04, 9.12, 5.07], "O81": [8.59, 5.1, 5.97], "O82": [5.89, 6.99, 4.61], "O83": [8.08, 6.33, 0.85], "O84": [9.42, 4.93, 10.08], "O85": [7.49, 0.6, 6.64], "O86": [9.46, 3.07, 0.93], "O87": [0.76, 9.86, 11.37], "O88": [0.43, 2.48, 8.23], "O89": [7.25, 9.23, 8.97], "O90": [6.58, 0.5, 3.95], "O91": [6.18, 2.37, 8.69], "O92": [3.1, 7.04, 6.08], "O93": [3.8, 11.29, 3.76], "O94": [7.56, 0.32, 9.71], "O95": [3.06, 8.03, 0.41], "O96": [5.42, 6.73, 0.87], "O97": [9.02, 10.65, 4.44], "O98": [5.25, 1.35, 0.69], "O99": [0.45, 6.73, 3.13], "O100": [9.46, 4.92, 3.2], "O101": [3.29, 1.79, 8.36], "O102": [9.52, 7.13, 7.76], "O103": [6.15, 10.3, -0.23], "O104": [6.32, 3.06, 2.68], "B105": [1.83, 5.72, 2.81]}}, "gap_in_hse06_ev": 5.32, "gap_in_r2scan_ev": 4.25, "levels": [{"charges": "+1/0", "above_valence_edge_in_hse06_ev": 0.7, "below_conduction_edge_in_hse06_ev": 4.62, "above_valence_edge_in_r2scan_ev": 0.05, "notes_on_hse06": ["Here a carrier lies mainly on the film's atoms beyond the defect's first neighbours at charge +1, in a trap that the film has anyway or that the defect made."]}, {"charges": "0/−1", "above_valence_edge_in_hse06_ev": 4.99, "below_conduction_edge_in_hse06_ev": 0.34, "above_valence_edge_in_r2scan_ev": 4.11, "notes_on_hse06": ["Here a carrier lies mainly on the film's atoms beyond the defect's first neighbours at charge −1, in a trap that the film has anyway or that the defect made."]}], "states_in_hse06": [{"charge": "+1", "unpaired_electrons": 1, "carriers": "some trapped elsewhere in the film", "lowest_of_the_charges_tried_at_fermi_levels": "below 0.70 eV", "formation_energy_in_r2scan_ev": 1.86, "correction_included_in_hse06_ev": 0.07, "bonds_of_the_added_B": "O at 1.38, O at 1.39, O at 1.39 Å", "atoms_with_most_spin": [{"atom": "O73", "spin": 0.65, "from_the_added_atom_angstrom": 4.2, "bonds": "La at 2.31, La at 2.41, La at 2.47 Å"}, {"atom": "O44", "spin": 0.3, "from_the_added_atom_angstrom": 4.8, "bonds": "Al at 1.79, La at 2.41, La at 2.45, La at 2.48 Å"}], "other_minima": [{"uncorrected_energy_over_this_in_hse06_ev": 0.11, "unpaired_electrons": 1}, {"uncorrected_energy_over_this_in_hse06_ev": 0.78, "unpaired_electrons": 1, "carriers": "on or beside the defect"}], "unpaired_electrons_tried_in_either_method": [1], "starts": {"HSE06": 4, "r²SCAN": 14}, "largest_force_ev_per_angstrom": 0.033, "relaxed_positions_of_atoms_that_moved_over_0.15_angstrom": {"Al5": [5.87, 2.26, 4.12], "Al6": [5.24, 3.06, 1.18], "Al11": [7.42, 11.4, 5.18], "Al12": [1.85, 2.01, 9.22], "Al13": [9.69, 5.51, 4.8], "Al14": [2.22, 3.73, 0.35], "Al16": [8.27, 2.79, 6.16], "La23": [10.4, 5.13, 0.97], "La25": [1.61, 10.52, 8.36], "La28": [1.54, 6.78, 10.08], "La31": [8.76, 7.38, 10.02], "La32": [4.83, 4.22, 9.06], "La34": [1.59, 3.74, 6.36], "La36": [10.2, 4.81, 8.06], "La37": [11.06, 0.46, 5.01], "La38": [4.68, 4.98, 4.75], "La39": [2.3, 2.3, 3.13], "La41": [8.57, 2.63, 2.96], "O43": [11.17, 5.44, 5.72], "O45": [6.53, 6.26, 9.87], "O46": [0.92, 8.39, 8.46], "O47": [1.33, 5.2, 0.27], "O48": [2.8, 3.23, 10.12], "O49": [6.8, 3.17, 5.25], "O51": [2.8, 10.37, 6.37], "O53": [5.99, 10.41, 5.63], "O54": [2.21, 4.75, 4.09], "O56": [4.21, 2.45, 4.54], "O58": [8.01, 9.1, 6.53], "O60": [9.5, 2.12, 5.05], "O64": [3.6, 3.61, 1.43], "O65": [8.99, 7.26, 4.72], "O68": [10.51, 9.33, 2.29], "O69": [1.48, 1.74, 5.28], "O73": [3.8, 4.11, 6.89], "O75": [9.42, 0.41, 2.34], "O79": [11.19, 11.98, 7.27], "O81": [8.67, 4.71, 6.07], "O82": [6.04, 6.81, 4.6], "O85": [7.41, 0.84, 6.55], "O90": [6.58, 0.69, 3.85], "O91": [6.05, 2.32, 8.81], "O97": [8.91, 10.57, 4.54], "O99": [0.93, 6.74, 3.5], "O100": [9.58, 4.8, 3.22], "O101": [3.04, 1.33, 8.13], "O102": [9.37, 6.91, 7.91], "O104": [6.15, 3.24, 2.68], "B105": [2.09, 6.01, 3.52]}}, {"charge": "0", "unpaired_electrons": 0, "lowest_of_the_charges_tried_at_fermi_levels": "above 0.70 eV and below 4.99 eV", "formation_energy_in_r2scan_ev": 1.92, "bonds_of_the_added_B": "O at 1.38, O at 1.39, O at 1.39 Å", "unpaired_electrons_tried_in_either_method": [0], "starts": {"HSE06": 2, "r²SCAN": 14}, "largest_force_ev_per_angstrom": 0.016, "relaxed_positions_of_atoms_that_moved_over_0.15_angstrom": {"Al2": [6.51, 9.73, 7.35], "Al5": [5.9, 2.27, 4.04], "Al6": [5.26, 3.05, 1.12], "Al11": [7.43, 11.4, 5.16], "Al12": [1.81, 1.92, 9.23], "Al13": [9.69, 5.54, 4.77], "Al14": [2.22, 3.7, 0.3], "Al16": [8.29, 2.8, 6.13], "La22": [0.84, 7.19, 6.57], "La23": [10.41, 5.13, 0.94], "La25": [1.65, 10.53, 8.33], "La28": [1.54, 6.8, 10.07], "La31": [8.76, 7.4, 10.02], "La32": [4.7, 4.15, 8.82], "La33": [3.78, 0.59, 6.1], "La34": [1.49, 3.67, 6.36], "La36": [10.19, 4.82, 8.05], "La37": [11.08, 0.41, 5.0], "La38": [4.61, 4.94, 4.96], "La39": [2.3, 2.32, 3.1], "La41": [8.61, 2.62, 2.94], "O43": [11.15, 5.53, 5.72], "O46": [0.94, 8.4, 8.44], "O47": [1.35, 5.18, 0.2], "O48": [2.78, 3.14, 10.08], "O49": [6.8, 3.15, 5.23], "O51": [2.79, 10.37, 6.32], "O52": [1.01, 2.73, 1.13], "O53": [6.01, 10.43, 5.6], "O54": [2.18, 4.73, 4.08], "O56": [4.24, 2.43, 4.4], "O58": [8.03, 9.13, 6.51], "O60": [9.54, 2.12, 5.05], "O64": [3.6, 3.56, 1.37], "O65": [8.98, 7.28, 4.68], "O68": [10.51, 9.32, 2.29], "O69": [1.53, 1.65, 5.26], "O73": [3.61, 3.8, 6.83], "O75": [9.41, 0.4, 2.31], "O78": [1.57, 0.58, 10.3], "O79": [11.17, 11.97, 7.26], "O81": [8.68, 4.71, 6.04], "O82": [6.01, 6.8, 4.61], "O85": [7.44, 0.84, 6.54], "O86": [9.41, 2.94, 0.88], "O90": [6.62, 0.69, 3.82], "O91": [6.03, 2.3, 8.75], "O99": [0.92, 6.73, 3.46], "O100": [9.61, 4.8, 3.21], "O101": [2.95, 1.09, 8.18], "O102": [9.38, 6.92, 7.92], "O104": [6.23, 3.2, 2.58], "B105": [2.09, 5.98, 3.5]}}, {"charge": "−1", "unpaired_electrons": 1, "carriers": "some trapped elsewhere in the film", "lowest_of_the_charges_tried_at_fermi_levels": "above 4.99 eV", "formation_energy_in_r2scan_ev": 6.03, "correction_included_in_hse06_ev": 0.11, "bonds_of_the_added_B": "O at 1.38, O at 1.39, O at 1.39 Å", "atoms_with_most_spin": [{"atom": "La32", "spin": 0.15, "from_the_added_atom_angstrom": 6.2, "bonds": "O at 2.30, O at 2.34, O at 2.35, O at 2.64, O at 2.74, O at 2.80, O at 3.09 Å"}, {"atom": "La40", "spin": 0.15, "from_the_added_atom_angstrom": 7.9, "bonds": "O at 2.34, O at 2.36, O at 2.59, O at 2.60, O at 2.62, O at 2.63, O at 2.71 Å"}, {"atom": "La30", "spin": 0.11, "from_the_added_atom_angstrom": 6.2, "bonds": "O at 2.31, O at 2.43, O at 2.46, O at 2.46, O at 2.48, O at 2.60, O at 2.85 Å"}], "other_minima": [{"uncorrected_energy_over_this_in_hse06_ev": 0.36, "unpaired_electrons": 1}], "unpaired_electrons_tried_in_either_method": [1], "starts": {"HSE06": 3, "r²SCAN": 20}, "largest_force_ev_per_angstrom": 0.037, "relaxed_positions_of_atoms_that_moved_over_0.15_angstrom": {"Al2": [6.5, 9.68, 7.32], "Al5": [5.9, 2.28, 4.02], "Al11": [7.41, 11.4, 5.14], "Al12": [1.82, 1.92, 9.23], "Al13": [9.74, 5.52, 4.73], "Al14": [2.27, 3.69, 0.28], "Al16": [8.27, 2.8, 6.11], "La23": [10.47, 5.13, 0.93], "La24": [4.07, 8.98, 4.91], "La25": [1.69, 10.55, 8.34], "La28": [1.58, 6.77, 10.08], "La30": [7.41, 6.65, 6.61], "La32": [4.87, 4.17, 8.79], "La33": [3.77, 0.65, 6.09], "La34": [1.55, 3.72, 6.44], "La35": [4.32, 0.39, 10.15], "La36": [10.14, 4.78, 8.02], "La37": [11.09, 0.42, 5.01], "La38": [4.62, 4.93, 4.93], "La39": [2.23, 2.39, 3.11], "La41": [8.61, 2.63, 2.9], "O43": [11.18, 5.5, 5.71], "O45": [6.59, 6.46, 9.96], "O46": [0.96, 8.41, 8.5], "O47": [1.44, 5.19, 0.24], "O48": [2.82, 3.11, 10.07], "O49": [6.75, 3.13, 5.25], "O50": [5.77, 11.18, 8.04], "O51": [2.78, 10.42, 6.3], "O52": [1.0, 2.74, 1.1], "O53": [6.0, 10.42, 5.58], "O54": [2.17, 4.75, 4.07], "O56": [4.22, 2.43, 4.33], "O58": [8.0, 9.05, 6.49], "O60": [9.49, 2.06, 5.01], "O65": [9.01, 7.25, 4.65], "O66": [0.96, 0.38, 2.85], "O68": [10.49, 9.32, 2.29], "O69": [1.51, 1.69, 5.29], "O73": [3.7, 3.69, 6.81], "O75": [9.4, 0.39, 2.29], "O78": [1.54, 0.59, 10.3], "O79": [11.19, 11.95, 7.26], "O81": [8.71, 4.67, 5.94], "O82": [6.06, 6.71, 4.59], "O85": [7.4, 0.81, 6.53], "O86": [9.39, 2.94, 0.84], "O90": [6.61, 0.7, 3.8], "O91": [5.9, 2.12, 8.84], "O94": [7.64, 0.27, 9.58], "O96": [5.39, 6.68, 1.05], "O97": [8.91, 10.56, 4.51], "O99": [0.91, 6.75, 3.46], "O100": [9.7, 4.75, 3.18], "O101": [2.91, 1.05, 8.17], "O102": [9.51, 6.97, 7.85], "O104": [6.25, 3.23, 2.58], "B105": [2.07, 6.01, 3.51]}}]}